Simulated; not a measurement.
{"reaction": "Mo(O)H4 → Mo(O)H3 + H", "what": "Loss of H from tetrahydridooxomolybdenum as a radical, in the gas", "about": "Each species is calculated as one uncharged molecule in vacuum, in its lowest form found, whatever its form in a real solid, liquid or vapour. Molecules are chosen to fill series, and some have never been made.", "series": ["Loss of X from Mo(O)X4 as a radical, in the gas"], "method": {"program": "The DFT code, in Gaussian basis sets, with all electrons and scalar relativity (X2C).", "structures": "Shapes, conformers and spins were searched with the learned potential OrbMol-v2. The lowest few of each spin were then relaxed in PBE0-D3(BJ), which also gave the harmonic vibrations. That used x2c-TZVPPall on C and H, and the energies' basis on other atoms.", "energies": "Single points on those structures, each with a search for lower electronic states, in x2c-TZVPPall (quadruple zeta from K on) with added diffuse functions, and with no counterpoise correction. Open shells are unrestricted, and so is a singlet where that lowers it. Each species has the spin that is lowest in ωB97M-V, which is the main method. ωB97M(2) is a double hybrid. Its second-order term can fail badly for a partly filled d shell, above all in the first row.", "CCSD(T)": "On restricted Hartree–Fock orbitals, in x2c-TZVPPall, plus MP2's change on going to x2c-QZVPPall with added diffuse functions. Hf to Hg instead have cc-pwCVTZ-PP and cc-pwCVQZ-PP, with core potentials. The valence is correlated, with any shells just under it, and the rest is frozen. It isn't extrapolated to a complete basis.", "thermal_terms": "An ideal gas at 1 bar, of rigid rotors with PBE0-D3(BJ)'s unscaled harmonic vibrations. The entropy of modes under about 100 cm⁻¹ is damped by Grimme's formula. Only one conformer counts, so entropies and free energies of floppy molecules are rough. All the methods share these terms, and the spin–orbit shift.", "charges_and_bond_orders": "Intrinsic charges and spin populations come from the DFT code's own form of intrinsic atomic orbitals, and bond orders are Wiberg–Mayer indices in similar orbitals.", "spin_orbit_coupling": "Its shift is that of self-consistent two-component PBE0, in a triple-zeta basis with spin–orbit core potentials on heavy atoms. A light degenerate radical has its first-order lowering instead, and a free F, Cl or Br atom has its hydride's shift plus that lowering (an atom's from the DFT code's built-in PBE atom)."}, "check_against_measurements": "This reaction counts as unchecked, as the check had too few cases like it. On 30 measured transition metals' bond enthalpies (nearly all to F, Cl or methyl, and none of them to Zr or Hf), ωB97M-V is off by a mean of 18 kJ/mol (4.8%), and passes the marks that were set beforehand.", "check_of_the_search": "Of 139 random reactions that were searched again, with 2.5 times the effort and other random starts, 0 of 263 species and 2 of 32 saddles came out over 4 kJ/mol lower. The largest fall in a barrier was 41 kJ/mol (13%). The reaction enthalpies moved by a mean of 0.1 kJ/mol (0.04%). That leaves out 1 whose repeat hadn't ended.", "doubts": ["Some of these results are doubtful; see the notes after them."], "products_less_reactants": {"enthalpy_at_298_K_kJ_per_mol": {"ωB97M-V": 256.6, "PBE0-D3(BJ)": 252.1, "r²SCAN-D4": 259.3, "ωB97M(2)": 262.1, "CCSD(T)": 263.2}, "agreement": "The 5 values agree on its sign. They span 11 kJ/mol, or 4% of ωB97M-V's.", "its_parts_kJ_per_mol": {"ωB97M-V electronic energy": 276.8, "spin–orbit shift": 0.0, "PBE0-D3(BJ) zero-point energy": -27.9, "heating to 298 K": 7.8}, "PBE0-D3(BJ)_entropy_at_298_K_J_per_mol_K": 131, "ωB97M-V_Gibbs_energy_at_1_bar_kJ_per_mol": {"298 K": 218, "500 K": 191, "700 K": 163}, "D3(BJ)_dispersion's_part_of_PBE0's_value_kJ_per_mol": 1.9}, "the_broken_bond_in_PBE0-D3(BJ)": {"ligand": "H", "distances_Å": {"Mo–H": 1.71}, "bond_order": 0.74, "relaxed_force_constant_N_per_m": 195, "ligand's_intrinsic_charge_e": -0.24, "ligand's_Bader_charge_e": -0.35, "electronic_energy_to_part_the_unrelaxed_fragments_kJ_per_mol": 297, "their_relaxation_afterwards_kJ_per_mol": {"the rest": -26, "the ligand": 0}}, "ceilings_on_the_rate": {"method": "A rough ceiling, as no path was searched: the equilibrium constant, times the rate at which the two products would rejoin if every collision of hard spheres 5 Å across did so, and at most kT/h. A barrier to rejoining, a change of spin or the need to line up makes the real rate lower, perhaps by powers of ten. It's the forward rate alone, in the high-pressure limit, so a small molecule at a reactor's pressure can be far slower, and a surface far faster. The rates aren't checked against measurements, and an error of 10 kJ/mol changes one 8-fold at 300 °C. The methods share their entropies, whose error can be tenfold too, and isn't in the spread.", "200 °C": {"log10_of_the_rate_per_s": {"ωB97M-V": -10.9, "PBE0-D3(BJ)": -10.4, "r²SCAN-D4": -11.2, "ωB97M(2)": -11.5, "CCSD(T)": -11.6}, "spread_across_methods_in_powers_of_ten": 1.2, "in_ωB97M-V": {"set_by": "the products' parting", "ΔH_kJ_per_mol": 260, "log10_of_the_prefactor_of_exp(−ΔH/RT)_per_s": 17.8}}, "300 °C": {"log10_of_the_rate_per_s": {"ωB97M-V": -5.9, "PBE0-D3(BJ)": -5.5, "r²SCAN-D4": -6.2, "ωB97M(2)": -6.4, "CCSD(T)": -6.5}, "spread_across_methods_in_powers_of_ten": 1.0, "in_ωB97M-V": {"set_by": "the products' parting", "ΔH_kJ_per_mol": 261, "log10_of_the_prefactor_of_exp(−ΔH/RT)_per_s": 17.9}}, "400 °C": {"log10_of_the_rate_per_s": {"ωB97M-V": -2.5, "PBE0-D3(BJ)": -2.1, "r²SCAN-D4": -2.7, "ωB97M(2)": -2.9, "CCSD(T)": -3.0}, "spread_across_methods_in_powers_of_ten": 0.9, "in_ωB97M-V": {"set_by": "the products' parting", "ΔH_kJ_per_mol": 262, "log10_of_the_prefactor_of_exp(−ΔH/RT)_per_s": 17.9}}}, "species": [{"species": "Mo(O)H4", "name": "tetrahydridooxomolybdenum", "formula": "H4MoO", "spin": "singlet", "starts_relaxed": {"by the learned potential": 16, "by DFT, until clearly higher": 4}, "in_PBE0-D3(BJ)": {"bonds_to_the_centre": [{"ligand": "O", "count": 1, "distances_Å": {"Mo–O": 1.64}, "bond_order": 2.1, "relaxed_force_constant_N_per_m": 937, "ligand's_intrinsic_charge_e": -0.41}, {"ligand": "H", "count": 2, "distances_Å": {"Mo–H": 1.71}, "bond_order": 0.74, "relaxed_force_constant_N_per_m": 195, "ligand's_intrinsic_charge_e": -0.24}, {"ligand": "H", "count": 2, "distances_Å": {"Mo–H": 1.655}, "bond_order": 0.75, "relaxed_force_constant_N_per_m": 243, "ligand's_intrinsic_charge_e": -0.06}], "angles_degrees": {"H–Mo–H": [58, 66, 118, 131], "H–Mo–O": [102, 113]}, "centre's_charge_e": {"intrinsic": 1.01, "Bader": 1.8}, "dipole_moment_D": 2.17, "highest_filled_level_eV": -8.56, "orbital_gap_eV": 5.24, "zero_point_energy_kJ_per_mol": 83.0, "entropy_at_298_K_J_per_mol_K": 269, "strongest_harmonic_infrared_bands_[cm⁻¹,km/mol]": [[369, 92], [787, 64], [1106, 166], [1885, 201], [1904, 107]], "atoms_Å": "Mo 0.000 0.000 0.000; O -0.118 1.213 -1.097; H 1.418 0.081 0.952; H -1.459 0.093 0.775; H -1.048 -1.312 -0.324; H -0.192 0.809 1.431"}}, {"species": "Mo(O)H3", "name": "trihydridooxomolybdenum", "formula": "H3MoO", "spin": "doublet", "⟨S²⟩_in_ωB97M-V": 0.757, "starts_relaxed": {"by the learned potential": 16, "by DFT, until clearly higher": 6}, "in_PBE0-D3(BJ)": {"bonds_to_the_centre": [{"ligand": "O", "count": 1, "distances_Å": {"Mo–O": 1.641}, "bond_order": 2.09, "relaxed_force_constant_N_per_m": 931, "ligand's_intrinsic_charge_e": -0.42}, {"ligand": "H", "count": 2, "distances_Å": {"Mo–H": 1.721}, "bond_order": 0.78, "relaxed_force_constant_N_per_m": 111, "ligand's_intrinsic_charge_e": -0.29}, {"ligand": "H", "count": 1, "distances_Å": {"Mo–H": 1.676}, "bond_order": 0.9, "relaxed_force_constant_N_per_m": 228, "ligand's_intrinsic_charge_e": -0.14}], "angles_degrees": {"H–Mo–H": [93, 99, 126], "H–Mo–O": [97, 115, 116]}, "centre's_charge_e": {"intrinsic": 1.15, "Bader": 1.85}, "centre's_intrinsic_spin_population": 1.12, "dipole_moment_D": 1.79, "highest_filled_level_eV": -7.59, "orbital_gap_eV": 4.16, "zero_point_energy_kJ_per_mol": 55.1, "entropy_at_298_K_J_per_mol_K": 286, "strongest_harmonic_infrared_bands_[cm⁻¹,km/mol]": [[343, 108], [1091, 195], [1850, 257], [1867, 173], [1989, 76]], "atoms_Å": "Mo 0.000 0.000 0.000; O 0.725 -1.392 -0.480; H 1.061 1.346 0.159; H 0.005 -0.325 1.644; H -1.704 0.088 -0.267"}}, {"species": "H", "name": "hydrogen atom", "formula": "H", "smiles": "[H]", "spin": "doublet", "⟨S²⟩_in_ωB97M-V": 0.75}], "notes_on_the_results": {"doubts": ["In PBE0-D3(BJ), Mo(O)H3 keeps 1 stray imaginary mode, of up to 80i cm⁻¹, which pushing the atoms that way didn't remove."]}, "run_times": ["search over shapes, conformers and spins, with the learned potential OrbMol-v2, 2 runs (5 to 6 atoms): 18 to 24 s each on 4 vCPUs (AMD EPYC).", "PBE0-D3(BJ) relaxations and vibrations, in the DFT code, 3 runs (1 to 6 atoms): 4 to 284 s each on 4 vCPUs (AMD EPYC, Intel Xeon).", "single points in four functionals, with PBE0's charges and bond orders, in the DFT code, 3 runs (1 to 6 atoms): 7 to 46 s each on 4 vCPUs (AMD EPYC, Intel Xeon).", "PBE0 single points without and with spin–orbit coupling, in the DFT code, 3 runs (1 to 6 atoms): 3 to 32 s each on 4 vCPUs (AMD EPYC).", "CCSD(T) in a triple-zeta basis, and MP2 in a quadruple-zeta one, in the DFT code, 2 runs (5 to 6 atoms): 12 to 24 s each on 8 vCPUs (AMD EPYC).", "CCSD(T) in a triple-zeta basis, and MP2 in a quadruple-zeta one, in the DFT code (1 atoms): 2 s on 4 vCPUs (AMD EPYC).", "PBE0-D3(BJ) single points of the two unrelaxed fragments, in the DFT code (5 atoms): 10 s on 4 vCPUs (AMD EPYC)."]}